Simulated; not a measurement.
{"formula": "Dy3GaS6", "space_group": "Cmc2_1", "property": "surface energy and band edges", "of": {"face": "(0 2 1)", "terminations": ["2 S (out of 3 S), with Dy at 0.23 Å beneath it as cut", "S (out of 3 S), with Ga at 0.81 Å beneath it as cut"]}, "method": {"name": "r²SCAN on a slab", "program": "our DFT code"}, "notes": ["The cut shares one plane's atoms unevenly between the two sides, and a face that ends in a whole plane can have very different values.", "The cut breaks 9.1 Dy–S (2.67 to 3.02 Å) and 2.0 Ga–S (2.26 to 2.32 Å) bonds per nm², for the two new faces together.", "The slab's two sides differ, so its energy and stress are their means, and any pair of numbers is in the order of the terminations.", "The slab is bare and stoichiometric. A learned potential (PET-OMat) chose its cut.", "The remaining notes are on the crystal's structure and ground state.", "Dy is calculated as trivalent, with its 4f electrons held in the core, so their moment and levels are left out. Its PAW file is pslibrary's, regenerated with an added f projector that was set by agreement with VASP.", "The gap in r²SCAN is usually too narrow, but the 4f levels that are left out, above all Pr's and Tb's, can really lie inside a wide gap, and make the real one narrower still."], "caution": "Some of these results are doubtful; see the notes after them.", "structure": {"cell": {"a": 10.668, "b": 13.246, "c": 6.44}, "sites": [["Dy", "4a", 0, 0.0981, 0], ["Dy", "8b", 0.1847, 0.4005, 0.0896], ["Ga", "4a", 0, 0.2992, 0.626], ["S", "4a", 0, 0.2825, 0.2764], ["S", "4a", 0, 0.4593, 0.7704], ["S", "8b", 0.1626, 0.0303, 0.2937], ["S", "8b", 0.1653, 0.2331, 0.8041]], "relaxed_in": "r²SCAN", "starting_structure": "a calculated one from the Materials Project", "slab": {"atoms": 100, "thickness_A": 23.1, "surface_cell": {"a": 10.67, "b": 10.67, "gamma": 120.0}}}, "values": {"mean_surface_energy_J_per_m2": null, "ionisation_energy_eV": null, "electron_affinity_eV": null}, "ground_state": {"method": "r²SCAN", "program": "our DFT code", "energy_above_hull_meV_per_atom": 0, "magnetic_order_without_4f_moments": "none"}, "notes_on_the_results": {"notes": ["As cut, the slab has an electric field inside, from a polar cut or from charge that passes between its sides, and it wasn't relaxed. Another termination of this face needn't have one. Such a field tilts a slab's levels, and makes its energy depend on its thickness. So its figures are unreliable, and none is given as a value."], "on_the_method": {"known_error": "None applies, since it gives no value."}}, "run_times": {"this_property": ["The learned potential PET-OMat, first guess at the structure, which DFT may not use (20 atoms): 9 s on 4 vCPUs (AMD EPYC).", "The learned potential PET-OMat, screening and relaxations of candidate slabs, 4 runs (at most 128 atoms): from 52 s (1 face) to 7.1 min (13 faces) on 16 vCPUs, summing to 13 min.", "Our DFT code, r²SCAN relaxation in a fixed cell, 6 runs (6 k-points, cell with vacuum): from 19 s (40 atoms, 5 steps) to 47 s (60 atoms, 7 steps) on 16 vCPUs (AMD EPYC), summing to 3.0 min.", "Our DFT code, r²SCAN single point, 12 runs: from 19 s (40 atoms, 12 k-points, cell with vacuum) to 7.3 min (200 atoms, 4 k-points, cell with vacuum) on 16 vCPUs (AMD EPYC), summing to 24 min.", "Our DFT code, r²SCAN single point, 8 runs: from 23 s (20 atoms, 24 k-points) to 59 s (40 atoms, 8 k-points, cell with vacuum) on 4 vCPUs (AMD EPYC), summing to 5.0 min.", "Our DFT code, r²SCAN single point (200 atoms, 16 k-points, cell with vacuum): 17 min on 32 vCPUs (Intel Xeon).", "Our DFT code, r²SCAN single point with band energies, 3 runs (60 atoms, cell with vacuum): from 68 s to 95 s (both of those: 12 k-points, bands at 16 k-points) on 16 vCPUs (AMD EPYC), summing to 4.0 min.", "Our DFT code, r²SCAN single point with band energies, 2 runs (20 atoms, bands at 1 k-point): 18 s (16 k-points) and 26 s (36 k-points) on 4 vCPUs (AMD EPYC).", "Our DFT code, HSE06 single point with band energies (20 atoms, 36 k-points, bands at 3 k-points): 5.3 min on 16 vCPUs (AMD EPYC).", "Our DFT code, HSE06 single point, 3 runs (40 atoms, 4 k-points, cell with vacuum): 11 to 15 min each on 16 vCPUs (AMD EPYC), summing to 38 min.", "Together these used 33 vCPU-hours.", "These runs were for 6 cuts of its faces together."]}}